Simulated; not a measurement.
{"formula": "Zr2Ni21B6", "space_group": "Fm-3m", "property": "Raman spectrum", "method": {"name": "harmonic modes at Γ, from force constants by perturbation theory in r²SCAN", "program": "The DFT code, with our own scripts for the modes and their symmetries", "known_error": "In our tests on 8 metals, half of 23 measured Raman lines were met within 2.1%, but three were 13 to 15% off."}, "notes": ["Only a few kinds of bond are examined in naming a mode's motion, so it may also stretch others.", "The lines' areas aren't calculated.", "The k-points can move a metal's low modes far: in our tests a denser mesh raised one by half in one metal, and made a large imaginary one real in another."], "caution": "Some of these results are doubtful; see the notes after them.", "structure": {"cell": {"a": 10.497}, "sites": [["Zr", "8c", 0.25, 0.25, 0.25], ["Ni", "4a", 0, 0, 0], ["Ni", "32f", 0.386, 0.386, 0.386], ["Ni", "48h", 0, 0.1695, 0.1695], ["B", "24e", 0.2686, 0, 0]], "relaxed_in": "r²SCAN", "starting_structure": "a measured one from the Crystallography Open Database"}, "values": {"lines_allowed_by_symmetry": 13, "strongest_line_cm-1": null, "strongest_line_percent_of_area": null, "strongest_line_efficiency_1e-9_per_cm_per_sr": null, "total_efficiency_1e-9_per_cm_per_sr": null, "lines": [{"frequency_cm-1": 122, "symmetry": "T2g", "kinetic_energy_and_motion": "Zr 54%, Ni 46%"}, {"frequency_cm-1": 185, "symmetry": "Eg", "kinetic_energy_and_motion": "Ni 91%"}, {"frequency_cm-1": 186, "symmetry": "T2g", "kinetic_energy_and_motion": "Ni 94%"}, {"frequency_cm-1": 222, "symmetry": "T2g", "kinetic_energy_and_motion": "Ni 72%, Zr 27%"}, {"frequency_cm-1": 262, "symmetry": "T2g", "kinetic_energy_and_motion": "Ni 90%"}, {"frequency_cm-1": 266, "symmetry": "Eg", "kinetic_energy_and_motion": "Ni 97%"}, {"frequency_cm-1": 270, "symmetry": "A1g", "kinetic_energy_and_motion": "Ni 97%"}, {"frequency_cm-1": 287, "symmetry": "T2g", "kinetic_energy_and_motion": "Ni 95%"}, {"frequency_cm-1": 300, "symmetry": "A1g", "kinetic_energy_and_motion": "Ni 100%"}, {"frequency_cm-1": 305, "symmetry": "Eg", "kinetic_energy_and_motion": "Ni 99%"}, {"frequency_cm-1": 461, "symmetry": "Eg", "kinetic_energy_and_motion": "B 86%; stretches Ni–B"}, {"frequency_cm-1": 504, "symmetry": "A1g", "kinetic_energy_and_motion": "B 97%; stretches Ni–B"}, {"frequency_cm-1": 562, "symmetry": "T2g", "kinetic_energy_and_motion": "B 98%; stretches Ni–B"}], "optical_modes_by_where_symmetry_allows_them": {"Raman": "3A1g + 4Eg + 6T2g", "infrared": "8T1u", "neither Raman nor infrared": "A2g + 2A2u + 2Eu + 4T1g + 4T2u"}}, "ground_state": {"method": "r²SCAN", "program": "dft", "energy_above_hull_meV_per_atom": 0, "magnetic_order": "none"}, "notes_on_the_results": {"notes": ["In r²SCAN the crystal has no gap, so any laser would be in resonance.", "A separate calculation of its harmonic spectrum, by frozen waves, found no imaginary mode at its own wavevectors."]}, "run_times": {"this_property": ["r²SCAN DFPT Γ-point phonons with their ground state (29 atoms, 7×7×7 k-mesh): 3.4 h on 16 vCPUs (AMD EPYC)."]}}